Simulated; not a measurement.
{"formula": "KCuTiSe2S", "space_group": "P2_1/m", "property": "spin–orbit splittings at the band edges", "method": {"name": "r²SCAN with spin–orbit coupling", "program": "dft", "known_error": "In our tests on 11 semiconductors with no atom heavier than tellurium, r²SCAN's split-off energies were typically 5% under the measured ones (in Carrier and Wei, arXiv:cond-mat/0403409), while its gaps are usually too narrow, and its spin splittings have had only one test against measurement (Sakano et al., arXiv:1205.3005)."}, "notes": ["The bands, and so the gap, were made self-consistent with spin–orbit coupling, with no atom moved.", "The crystal has an inversion, which with time reversal keeps every level twofold, so no band's spins are split.", "Coordinates of k are in the reciprocal axes of the conventional cell.", "The remaining notes are on the crystal's structure and ground state.", "r²SCAN puts Cu's and Ag's filled d levels too high, so such a compound's gap is typically 0.6 to 1.1 eV too narrow, and can close."], "structure": {"cell": {"a": 8.239, "b": 3.718, "c": 9.433, "beta": 112.86}, "sites": [["K", "2e", 0.2471, 0.25, 0.2358], ["Cu", "2e", 0.4195, 0.25, 0.8976], ["Ti", "2e", 0.8181, 0.25, 0.344], ["Se", "2e", 0.392, 0.25, 0.6373], ["Se", "2e", 0.7455, 0.25, 0.0587], ["S", "2e", 0.9713, 0.25, 0.6301]], "relaxed_in": "r²SCAN", "starting_structure": "a calculated one from the Open Quantum Materials Database"}, "values": {"r²SCAN_gap_without_the_coupling_eV": 0.08, "r²SCAN_gap_with_the_coupling_eV": 0.08, "valence_top_at": "Γ", "conduction_bottom_at": "zone-boundary point k = (0, 0, 0.5)", "valence_spin_splitting_meV": 0, "valence_spin_splitting_coefficient_α_eV_Å": 0, "conduction_spin_splitting_meV": 0, "conduction_spin_splitting_coefficient_α_eV_Å": 0}, "ground_state": {"method": "r²SCAN", "program": "dft", "energy_above_hull_meV_per_atom": 3, "magnetic_order": "none"}, "notes_on_the_results": {"notes": ["Without the coupling, neither edge is a threefold level that lies clear of the other bands, so no split-off energy is given."]}, "run_times": {"this_property": ["r²SCAN+SOC single point with band energies (12 atoms, 120 k-points, with a search for the band edges over many further k-points): 18 s on 16 vCPUs (AMD EPYC)."]}}